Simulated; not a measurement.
{"formula": "Ca2FeN2", "space_group": "C2/m", "property": "dielectric response", "method": {"name": "r²SCAN finite displacements for the vibrations and the Born charges, by forces and Berry phases, and HSE06 perturbation theory for the electronic permittivity, at 0 K, in its magnetic order", "program": "dft", "known_error": "In our tests of this method on magnetic insulators in which HSE06 gave a value, most of them with a U, the electronic permittivity was typically 5% from the measured one (12 crystals, whose mean errors reached 10%), and the static one typically 7% (15, many measured at room temperature, whose mean errors reached 21%)."}, "notes": ["Perturbation theory here doesn't take r²SCAN with spin, so the electronic permittivity is HSE06's, on the same structure.", "The indices and the reflectance, at normal incidence, hold well below the gap and above the vibrations, and the polarisability is by Clausius and Mossotti's relation. A single permittivity is a mean over directions, and the single index and the reflectance follow from the mean electronic permittivity. The principal indices are listed lowest first, and the birefringence is their spread.", "Tensors have x along a and y in the plane of a and b, and a Born tensor is that of the atom at its site's listed position, with a row for each direction of the field. An element's sites are numbered in the structure's order.", "The listed frequencies are harmonic, at Γ and transverse, with each degenerate set given once. Stability away from Γ wasn't calculated.", "The remaining notes are on the crystal's structure and ground state.", "r²SCAN can choose the wrong magnetic order, or give one to a crystal that really has none."], "caution": "Some of these results are doubtful; see the notes after them.", "structure": {"cell": {"a": 10.835, "b": 4.957, "c": 6.778, "beta": 121}, "sites": [["Ca", "4i", 0.0393, 0, 0.2653], ["Ca", "4i", 0.3222, 0, 0.907], ["Fe", "4i", 0.3706, 0, 0.376], ["N", "4i", 0.1876, 0, 0.1117], ["N", "4i", 0.4797, 0, 0.698]], "relaxed_in": "r²SCAN", "starting_structure": "a calculated one from the Materials Project"}, "values": {"static_permittivity": 15.4, "electronic_permittivity": 6.4, "ionic_permittivity": 8.99, "refractive_index": 2.53, "principal_refractive_indices": [2.412, 2.49, 2.677], "birefringence": 0.265, "reflectance_below_the_gap": 0.188, "electronic_polarisability_Å3_per_formula_unit": 12.0, "static_permittivity_tensor": [[17.1, 0, 1.5], [0, 13.8, 0], [1.5, 0, 15.3]], "electronic_permittivity_tensor": [[6.64, 0, 0.66], [0, 6.2, 0], [0.66, 0, 6.35]], "born_charges_e": [{"site": "Ca1", "mean": 2.49, "tensor": [[2.57, 0, 0.18], [0, 2.66, 0], [0.4, 0, 2.23]]}, {"site": "Ca2", "mean": 2.5, "tensor": [[2.23, 0, -0.31], [0, 2.64, 0], [-0.37, 0, 2.63]]}, {"site": "Fe", "mean": -0.18, "tensor": [[0.21, 0, 1.05], [0, -2.4, 0], [0.45, 0, 1.65]]}, {"site": "N1", "mean": -2.85, "tensor": [[-3.09, 0, -1.17], [0, -1.85, 0], [-1.01, 0, -3.63]]}, {"site": "N2", "mean": -1.95, "tensor": [[-1.91, 0, 0.24], [0, -1.06, 0], [0.54, 0, -2.88]]}], "infrared_active_frequencies_cm-1": [159, 186, 194, 236, 252, 260, 339, 355, 421, 450, 577, 599], "permittivity_that_each_adds": [2.43, 0.93, 1.66, 0.34, 0.03, 0.79, 0.73, 0.12, 0.69, 0.1, 0.91, 0.24], "other_optical_frequencies_cm-1": [143, 159, 180, 183, 214, 237, 248, 283, 302, 304, 350, 432, 456, 603, 649], "highest_polar_longitudinal_frequency_cm-1": 713}, "ground_state": {"method": "r²SCAN", "program": "dft", "energy_above_hull_meV_per_atom": 0, "magnetic_order": "antiferromagnetic"}, "notes_on_the_results": {"notes": ["Of the 8.99 that the ions add to the mean permittivity, 2.43 comes from the vibration at 159 cm⁻¹ (kinetic energy 56% Ca and 34% Fe), 1.66 from that at 194 cm⁻¹ (61% Fe and 37% Ca) and 0.93 from that at 186 cm⁻¹ (74% Ca and 19% Fe). The polar vibrations' mean frequency, weighted by what each adds and taken over inverse squares, is 212 cm⁻¹.", "The lowest optical vibration's kinetic energy is 87% Fe, and the highest one's 99% N.", "Where the gap without exact exchange is narrow or closed, as it is here, HSE06's electronic permittivity can be far off.", "Whether it has a gap depends on its magnetic state, since it is a metal in at least one other that was tried.", "The structure's symmetry forbids piezoelectricity.", "For comparison, the crystal was relaxed again and calculated wholly in PBEsol, with a U of 3.5 eV on Fe. Its volume there is 1.0% smaller. That gives a mean electronic permittivity of 7.76 and a static one of 16.5, with the lowest vibration at 148 cm⁻¹. That relaxation, and any run in PBEsol with phonons or Berry phases, count in this record's times, but not in its values.", "The remaining notes are on the crystal's structure and ground state.", "Without a U, the gap in r²SCAN of a compound with moments on an open d shell can be several times too narrow."]}, "run_times": {"this_property": ["r²SCAN finite-difference Γ-point phonons with their ground state (20 atoms, 100 k-points, spin-polarised): 34 min on 16 vCPUs (AMD EPYC).", "r²SCAN single point with Berry-phase polarisation, 21 runs (20 atoms, 8×8×8 k-mesh, spin-polarised): 5.2 to 10 min each on 16 vCPUs, summing to 2.8 h.", "HSE06 single point (20 atoms, 30 k-points, spin-polarised): 47 s on 16 vCPUs (AMD EPYC).", "HSE06 DFPT permittivity and Born charges with their ground state (20 atoms, 30 k-points, spin-polarised): 43 min on 32 vCPUs (AMD EPYC).", "PBEsol+U single point, 4 runs (20 atoms, spin-polarised): from 9 s (25 k-points, light settings) to 13 s (36 k-points) on 4 vCPUs (AMD EPYC), summing to 43 s.", "PBEsol+U single point, 2 runs (20 atoms, spin-polarised): 14 s (128 k-points) and 19 s (192 k-points) on 16 vCPUs.", "PBEsol+U search for the lowest filling of the orbitals, 2 runs (20 atoms, 15 k-points, spin-polarised, light settings): 8 to 10 s each on 4 vCPUs (AMD EPYC).", "PBEsol+U relaxation (20 atoms, 72 k-points, spin-polarised, 5 steps): 10 s on 16 vCPUs (AMD EPYC).", "PBEsol+U single point with band energies, 2 runs (20 atoms, 128 k-points, spin-polarised): 12 s (bands at 14 k-points) and 29 s (bands at 112 k-points) on 16 vCPUs (AMD EPYC).", "PBEsol+U DFPT Γ-point phonons, permittivity and Born charges with their ground state (20 atoms, 100 k-points, 960-point k-mesh for the field's response in a reduced basis, spin-polarised): 68 min on 32 vCPUs (Intel Xeon).", "Together these used 114 vCPU-hours."]}}